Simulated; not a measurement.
{"formula": "Mg2VRh3", "space_group": "P4/mmm", "property": "relaxed structure and formation energy", "method": {"name": "r²SCAN", "program": "dft", "known_error": "On magnetic metals in our tests, it missed measured formation enthalpies by 0.08 eV per atom and volumes by 2% on average. Its competing phases and elements may have used one too. Put on one zero, their energies agreed within 0.13 meV per atom in nine of ten, but about one magnetic run in fifty ended in another state."}, "notes": ["A learned potential took the relaxation's first steps, and DFT finished it. No distortion of lower symmetry was looked for, except any that an order of spins or orbitals brings, so the crystal may be unstable against one.", "The hull is built from a list of measured and predicted phases of these elements, in the same method. Most of those were relaxed by a learned potential and then loosely by DFT, which in a few left the potential's cell as it was.", "In our tests the cohesive energies of 22 transition metals missed by 0.4 eV per atom on average, and a compound carries its elements' errors in proportion.", "The states at the Fermi level are averaged over about 0.1 eV.", "A label such as Rh1 counts that element's sites, in the structure's order.", "The formation energy is relative to hcp Mg, bcc V and fcc Rh.", "r²SCAN can give a metal moments that are too large, or that the real one lacks, and can choose the wrong order."], "caution": "Some of these results are doubtful; see the notes after them.", "values": {"formation_energy_eV_per_atom": -0.515, "energy_above_hull_meV_per_atom": 39, "cohesive_energy_eV_per_atom": 4.58, "band_gap_eV": 0.0, "states_at_fermi_level_per_eV_per_atom": 0.64, "unenhanced_sommerfeld_coefficient_mJ_per_K2_per_mol_of_atoms": 1.51, "density_g_per_cm3": 7.9, "volume_Å3_per_atom": 14.3, "magnetic_order": "antiferromagnetic", "kind_of_order_is_decided_in_this_method": false, "net_moment_μB_per_formula_unit": 0.0, "dimensions_of_bonding": 3, "is_polar": false, "nearest_neighbours_Å": {"V–Rh": 2.58, "Mg–Rh": 2.63}, "neighbours": {"Mg": "8 Rh (4 at 2.63 and 4 at 2.74 Å) and 5 Mg (4 at 3.04 and 1 at 3.05 Å)", "V": "8 Rh at 2.58 Å and 4 V at 3.04 Å", "Rh1": "8 Mg at 2.63 Å and 4 Rh at 3.04 Å", "Rh2": "4 V at 2.58 Å, 4 Mg at 2.74 Å and 5 Rh (1 at 2.87 and 4 at 3.04 Å)"}, "shortest_distances_of_other_pairs_Å": {"Mg–V": 3.13}, "lowest_mixture_of_other_formulas": [{"formula": "Mg3VRh4", "space_group": "R-3m", "share_of_atoms": 0.889, "formation_energy_eV_per_atom": -0.539, "structure_is_by_analogy": true}, {"formula": "VRh", "space_group": "Cmmm", "share_of_atoms": 0.111, "formation_energy_eV_per_atom": -0.442, "structure_is_from": "the Materials Project"}], "energy_above_that_mixture_meV_per_atom": 14}, "structure": {"cell": {"a": 3.036, "c": 9.314}, "sites": [["Mg", "2g", 0, 0, 0.3364], ["V", "1a", 0, 0, 0], ["Rh", "1d", 0.5, 0.5, 0.5], ["Rh", "2h", 0.5, 0.5, 0.1543]], "relaxed_in": "r²SCAN", "before_relaxation": {"source": "a calculated one from the Alexandria database", "space_group": "P4/mmm", "cell": {"a": 3.072, "c": 9.34}, "sites": [["Mg", "2g", 0, 0, 0.3372], ["V", "1a", 0, 0, 0], ["Rh", "1d", 0.5, 0.5, 0.5], ["Rh", "2h", 0.5, 0.5, 0.1532]]}}, "notes_on_the_results": {"notes": ["The crystal lies 39 meV per atom above another structure of this formula, one built by analogy with a form of Mg₂TiRh₃, in space group Cmmm. That structure has a formation energy of −0.553 eV per atom and 14.3 Å³ per atom, and is listed with 12 atoms in its primitive cell. On its own mesh of k-points, that structure's gap is zero in r²SCAN.", "The relaxed crystal is itself among the listed phases, one from Alexandria.", "The magnetic order is undecided, since the lowest states are too close to rank with confidence."]}, "run_times": {"relaxation_and_ground_state": ["The learned potential PET-OMat, first guess at the structure, which DFT may not use (6 atoms): 7 s on 4 vCPUs (Intel Xeon).", "r²SCAN single point, 13 runs: from 4 s (6 atoms, 384 k-points, light settings) to 42 s (12 atoms, 520 k-points, spin-polarised) on 4 vCPUs, summing to 3.6 min.", "r²SCAN single point (12 atoms, 512 k-points, spin-polarised): 14 s on 16 vCPUs (AMD EPYC).", "r²SCAN relaxation, 3 runs: from 10 s (6 atoms, 432 k-points, 5 steps) to 53 s (12 atoms, 216 k-points, spin-polarised, 7 steps) on 4 vCPUs, summing to 84 s.", "r²SCAN relaxation, 2 runs (12 atoms, spin-polarised, 4 steps): 4 s (512 k-points) and 4 s (520 k-points) on one H100 GPU.", "r²SCAN single point, 2 runs (12 atoms, spin-polarised, light settings): 30 s (192 k-points) and 40 s (200 k-points) on 4 vCPUs (Intel Xeon).", "r²SCAN single point (24 atoms, 96 k-points, spin-polarised, light settings): 21 s on 16 vCPUs (AMD EPYC).", "r²SCAN relaxation (12 atoms, 216 k-points, spin-polarised, 5 steps): 93 s on 16 vCPUs (AMD EPYC).", "r²SCAN single point with band energies (12 atoms, 512 k-points, bands at 162 k-points, spin-polarised): 3 s on one H100 GPU.", "Together these used 59 vCPU-minutes and 12 s of an H100."]}}